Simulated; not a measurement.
{"formula": "RaNiH6", "space_group": "R-3m", "property": "electric field gradients and quadrupole couplings", "method": {"name": "r²SCAN", "program": "our DFT code", "known_error": "In our tests on 74 crystals, 83 quadrupole couplings of various elements lay typically 10% from the measured ones, and within 25% four times in five, though small ones can be far off."}, "notes": ["The gradients are for atoms at rest. Vzz is the tensor's principal value of largest size. A coupling is the size of eQVzz/h, for the isotope's tabulated quadrupole moment Q (Stone, IAEA, INDC(NDS)-0833, 2021).", "The gradient at Ni is less sure than the known error says. In our repeats of gradients over 0.3 × 10²¹ V/m² that passed our other checks, our DFT code's and VASP's sizes differed by over a quarter at 17 of 48 sites of Ni and 12 of 44 of Ir, against 4% of all others.", "We haven't compared a gradient at Ra with measurement, so the known error doesn't cover it.", "Our tests had no ²H.", "The values leave out spin–orbit coupling.", "The remaining notes are on the crystal's structure and ground state.", "Nearly all the compounds of Ra from which the hull is built are copies of like elements' compounds, so a missing competing phase is likelier than usual.", "The gap in r²SCAN is typically 20 to 30% too narrow, by our tests."], "values": {"sites": {"Ra": {"Vzz_1e21_V_per_m2": 9.1, "asymmetry": 0.0}, "Ni": {"Vzz_1e21_V_per_m2": -1.78, "asymmetry": 0.0, "isotope": "61Ni", "quadrupole_coupling_size_MHz": 6.96, "highest_NQR_line_MHz": 3.48}, "H": {"Vzz_1e21_V_per_m2": 1.2, "asymmetry": 0.15, "Vzz_axis": "towards a neighbouring Ni", "isotope": "2H", "quadrupole_coupling_size_MHz": 0.083, "highest_NQR_line_MHz": 0.066}}}, "structure": {"cell": {"a": 5.12, "c": 12.548}, "sites": [["Ra", "3a", 0, 0, 0], ["Ni", "3b", 0, 0, 0.5], ["H", "18h", 0.1392, 0.8608, 0.4337]], "relaxed_in": "r²SCAN", "starting_structure": "a guess, made by putting other elements into another crystal's structure, with its cell estimated from like compounds, by learned potentials and a fit to DFT's volumes"}, "ground_state": {"method": "r²SCAN", "program": "our DFT code", "energy_above_hull_meV_per_atom": 0, "magnetic_order": "none"}, "run_times": {"this_property": ["Our DFT code, r²SCAN single point with electric field gradients (8 atoms, 432 k-points): 9 s on 4 vCPUs (Intel Xeon)."]}}